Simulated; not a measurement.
{"formula": "TlBiSnS3", "space_group": "P2_1/m", "property": "Mössbauer parameters", "of": {"nucleus": "119Sn"}, "method": {"name": "r²SCAN+rVV10", "program": "dft", "known_error": "In our tests its isomer shifts missed 27 measured ones by 0.12 mm/s on average, and its splittings were typically a quarter off, and too large for tin(II)."}, "notes": ["The parameters are for atoms at rest. Velocities are for the γ ray of 23.87 keV. The splitting has the sign of eQVzz, for the excited level's tabulated quadrupole moment Q of −132 mb (Stone, IAEA, INDC(NDS)-0833, 2021).", "The isomer shift is against CaSnO₃ or SnO₂, from the density at the nucleus by a straight line that is fitted to the measured shifts of 27 sites. How well it ranks similar crystals hasn't been tested.", "Spin–orbit coupling is left out, which can move the gradients at and beside Tl, Bi and Sn. In our tests it moved some heavy elements' by next to nothing, and Bi's in Bi₂Se₃ by over half.", "The remaining notes are on the crystal's structure and ground state.", "The ground state's two gaps alone don't show whether spin–orbit coupling has inverted the bands.", "Without spin–orbit coupling, the gap in r²SCAN+rVV10 of a compound of Pb, Bi or Po can be far wider than the real one, as it is in PbTe and Bi₂Te₃.", "With spin–orbit coupling a gap in r²SCAN+rVV10 is usually too narrow, unless the bands are inverted, so it needn't be nearer the real one than the gap without."], "values": {"sites": {"Sn": {"isomer_shift_mm_per_s": 3.36, "quadrupole_splitting_mm_per_s": 1.13, "Vzz_1e21_V_per_m2": -13.5, "asymmetry": 0.22, "Vzz_axis": "at 32° to its shortest bond (to S)"}}}, "structure": {"cell": {"a": 8.095, "b": 4.074, "c": 9.478, "beta": 94.88}, "sites": [["Tl", "2e", 0.0894, 0.25, 0.1841], ["Bi", "2e", 0.4043, 0.25, 0.833], ["Sn", "2e", 0.7434, 0.25, 0.512], ["S", "2e", 0.139, 0.25, 0.6386], ["S", "2e", 0.4768, 0.25, 0.3364], ["S", "2e", 0.7311, 0.25, 0.0029]], "relaxed_in": "r²SCAN+rVV10", "starting_structure": "a calculated one from the Alexandria database"}, "ground_state": {"method": "r²SCAN+rVV10", "program": "dft", "energy_above_hull_meV_per_atom": 14, "magnetic_order": "none"}, "notes_on_the_results": {"notes": ["By Löwdin's projections, Sn's valence shell holds 1.76 s and 1.75 p electrons, of which the p orbital along the axis of Vzz holds 0.68 electrons, and the two across it 0.54 each on average. These counts move charge from anions to cations, so they compare only between sites with like neighbours, and to about 0.03 electron. In our tests an imbalance of under 0.2 electron followed the gradient poorly. In a few test crystals an s electron was worth about +3.6 mm/s of shift, and a p electron −0.4."]}, "run_times": {"this_property": ["r²SCAN+rVV10 single point with electric field gradients (12 atoms, 140 k-points): 16 s on 16 vCPUs (Intel Xeon).", "r²SCAN+rVV10 single point (12 atoms, 140 k-points): 15 s on 16 vCPUs (Intel Xeon).", "Together these used 8.3 vCPU-minutes."]}}